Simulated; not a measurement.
{"series": "Ions by the loss of Cl from InCl2X, in the gas", "what_changes": "the ligand X", "about": "These values are gathered from the members' own records, and the series may have further members that aren't given here. A pair of members is compared in the methods that have both. The methods disagree on it if two put it in opposite orders, each by more than any stated margin, and it's otherwise too close to tell if one is within that margin. Signs are counted likewise. A percentage is null where the mean size is within the margin. Agreement between methods doesn't show that they're right.", "quantities": [{"quantity": "the threshold at 0 K of dissociative attachment, with the electron on what is lost, in eV", "methods_and_checks": ["A threshold is the least energy that an electron has to bring for the parts at rest, with no barrier or resonance calculated, and a negative one means that the step gives out energy. Single points in PySCF, in a triple-zeta basis with diffuse functions (quadruple zeta for CCSD(T)), on ωB97X-D3(BJ) structures, with a shared spin–orbit shift and, unless the value is vertical, zero-point energy. A member may never have been made. Each ion has the lowest form that any start reached. Other isomers weren't searched for, and may lie lower. Thresholds of attachment aren't checked against measurements."], "members": [{"member": "e⁻ + InCpCl2 → InCpCl + Cl⁻ (X = Cp)", "ωB97M-V": 0.11, "PBE0-D3(BJ)": 0.08, "r²SCAN-D4": 0.02, "B2GP-PLYP-D3(BJ)": 0.11, "CCSD(T)": 0.13}, {"member": "e⁻ + InHCl2 → InHCl + Cl⁻ (X = H)", "ωB97M-V": 0.37, "PBE0-D3(BJ)": 0.34, "r²SCAN-D4": 0.29, "B2GP-PLYP-D3(BJ)": 0.35, "CCSD(T)": 0.4}, {"member": "e⁻ + InMeCl2 → InMeCl + Cl⁻ (X = Me)", "ωB97M-V": 0.39, "PBE0-D3(BJ)": 0.36, "r²SCAN-D4": 0.3, "B2GP-PLYP-D3(BJ)": 0.37, "CCSD(T)": 0.42}, {"member": "e⁻ + InEtCl2 → InEtCl + Cl⁻ (X = Et)", "ωB97M-V": 0.35, "PBE0-D3(BJ)": 0.3, "r²SCAN-D4": 0.25, "B2GP-PLYP-D3(BJ)": 0.32, "CCSD(T)": 0.37}, {"member": "e⁻ + In(CH2tBu)Cl2 → In(CH2tBu)Cl + Cl⁻ (X = CH2tBu, neopentyl)", "ωB97M-V": 0.41, "PBE0-D3(BJ)": 0.37, "r²SCAN-D4": 0.31, "B2GP-PLYP-D3(BJ)": 0.38}, {"member": "e⁻ + In(CH2SiMe3)Cl2 → In(CH2SiMe3)Cl + Cl⁻ (X = CH2SiMe3, trimethylsilylmethyl)", "ωB97M-V": 0.37, "PBE0-D3(BJ)": 0.33, "r²SCAN-D4": 0.28, "B2GP-PLYP-D3(BJ)": 0.35}, {"member": "e⁻ + In(CH2Ph)Cl2 → In(CH2Ph)Cl + Cl⁻ (X = CH2Ph, benzyl)", "ωB97M-V": 0.24, "PBE0-D3(BJ)": 0.16, "r²SCAN-D4": 0.09, "B2GP-PLYP-D3(BJ)": 0.22}, {"member": "e⁻ + InPhCl2 → InPhCl + Cl⁻ (X = Ph)", "ωB97M-V": 0.41, "PBE0-D3(BJ)": 0.37, "r²SCAN-D4": 0.32, "B2GP-PLYP-D3(BJ)": 0.39, "CCSD(T)": 0.43}, {"member": "e⁻ + In(SiMe3)Cl2 → In(SiMe3)Cl + Cl⁻ (X = SiMe3, trimethylsilyl)", "ωB97M-V": 0.42, "PBE0-D3(BJ)": 0.38, "r²SCAN-D4": 0.34, "B2GP-PLYP-D3(BJ)": 0.39, "CCSD(T)": 0.43}, {"member": "e⁻ + In(SiCl3)Cl2 → In(SiCl3)Cl + Cl⁻ (X = SiCl3, trichlorosilyl)", "ωB97M-V": 0.25, "PBE0-D3(BJ)": 0.21, "r²SCAN-D4": 0.17, "B2GP-PLYP-D3(BJ)": 0.23, "CCSD(T)": 0.28}, {"member": "e⁻ + InFCl2 → InFCl + Cl⁻ (X = F)", "ωB97M-V": 0.07, "PBE0-D3(BJ)": 0.04, "r²SCAN-D4": 0.0, "B2GP-PLYP-D3(BJ)": 0.06, "CCSD(T)": 0.13}, {"member": "e⁻ + InCl3 → InCl2 + Cl⁻ (X = Cl)", "ωB97M-V": 0.1, "PBE0-D3(BJ)": 0.07, "r²SCAN-D4": 0.03, "B2GP-PLYP-D3(BJ)": 0.08, "CCSD(T)": 0.15}, {"member": "e⁻ + InCl2Br → InClBr + Cl⁻ (X = Br)", "ωB97M-V": 0.09, "PBE0-D3(BJ)": 0.05, "r²SCAN-D4": 0.01, "B2GP-PLYP-D3(BJ)": 0.06, "CCSD(T)": 0.14}, {"member": "e⁻ + InCl2I → InClI + Cl⁻ (X = I)", "ωB97M-V": 0.07, "PBE0-D3(BJ)": 0.04, "r²SCAN-D4": 0.0, "B2GP-PLYP-D3(BJ)": 0.04, "CCSD(T)": 0.11}, {"member": "e⁻ + InCl2(NH2) → InCl(NH2) + Cl⁻ (X = NH2, amido)", "ωB97M-V": 0.3, "PBE0-D3(BJ)": 0.26, "r²SCAN-D4": 0.19, "B2GP-PLYP-D3(BJ)": 0.28, "CCSD(T)": 0.33}, {"member": "e⁻ + InCl2(NHtBu) → InCl(NHtBu) + Cl⁻ (X = NHtBu, tert-butylamido)", "ωB97M-V": 0.32, "PBE0-D3(BJ)": 0.26, "r²SCAN-D4": 0.18, "B2GP-PLYP-D3(BJ)": 0.29}, {"member": "e⁻ + InCl2(NMe2) → InCl(NMe2) + Cl⁻ (X = NMe2, dimethylamido)", "ωB97M-V": 0.15, "PBE0-D3(BJ)": 0.08, "r²SCAN-D4": 0.02, "B2GP-PLYP-D3(BJ)": 0.12, "CCSD(T)": 0.23}, {"member": "e⁻ + InCl2(NEtMe) → InCl(NEtMe) + Cl⁻ (X = NEtMe, ethylmethylamido)", "ωB97M-V": 0.16, "PBE0-D3(BJ)": 0.08, "r²SCAN-D4": 0.02, "B2GP-PLYP-D3(BJ)": 0.12, "CCSD(T)": 0.23}, {"member": "e⁻ + InCl2(NEt2) → InCl(NEt2) + Cl⁻ (X = NEt2, diethylamido)", "ωB97M-V": 0.13, "PBE0-D3(BJ)": 0.06, "r²SCAN-D4": -0.01, "B2GP-PLYP-D3(BJ)": 0.11}, {"member": "e⁻ + InCl2(NiPr2) → InCl(NiPr2) + Cl⁻ (X = NiPr2, diisopropylamido)", "ωB97M-V": 0.27, "PBE0-D3(BJ)": 0.17, "r²SCAN-D4": 0.05, "B2GP-PLYP-D3(BJ)": 0.22}, {"member": "e⁻ + InCl2(NC4H8) → InCl(NC4H8) + Cl⁻ (X = NC4H8, pyrrolidino)", "ωB97M-V": 0.06, "PBE0-D3(BJ)": -0.01, "r²SCAN-D4": -0.08, "B2GP-PLYP-D3(BJ)": 0.05, "CCSD(T)": 0.15}, {"member": "e⁻ + InCl2(NSi2H6) → InCl(NSi2H6) + Cl⁻ (X = NSi2H6, disilylamido)", "ωB97M-V": 0.24, "PBE0-D3(BJ)": 0.21, "r²SCAN-D4": 0.14, "B2GP-PLYP-D3(BJ)": 0.23, "CCSD(T)": 0.27}, {"member": "e⁻ + InCl2(hmds) → InCl(hmds) + Cl⁻ (X = hmds, bis(trimethylsilyl)amido)", "ωB97M-V": 0.32, "PBE0-D3(BJ)": 0.31, "r²SCAN-D4": 0.24, "B2GP-PLYP-D3(BJ)": 0.33}, {"member": "e⁻ + InCl2(OH) → InCl(OH) + Cl⁻ (X = OH, hydroxo)", "ωB97M-V": 0.15, "PBE0-D3(BJ)": 0.12, "r²SCAN-D4": 0.06, "B2GP-PLYP-D3(BJ)": 0.14, "CCSD(T)": 0.21}, {"member": "e⁻ + InCl2(OMe) → InCl(OMe) + Cl⁻ (X = OMe, methoxo)", "ωB97M-V": 0.15, "PBE0-D3(BJ)": 0.09, "r²SCAN-D4": 0.03, "B2GP-PLYP-D3(BJ)": 0.13, "CCSD(T)": 0.2}, {"member": "e⁻ + InCl2(OEt) → InCl(OEt) + Cl⁻ (X = OEt, ethoxo)", "ωB97M-V": 0.16, "PBE0-D3(BJ)": 0.11, "r²SCAN-D4": 0.04, "B2GP-PLYP-D3(BJ)": 0.14, "CCSD(T)": 0.22}, {"member": "e⁻ + InCl2(OtBu) → InCl(OtBu) + Cl⁻ (X = OtBu, tert-butoxo)", "ωB97M-V": 0.18, "PBE0-D3(BJ)": 0.13, "r²SCAN-D4": 0.06, "B2GP-PLYP-D3(BJ)": 0.16}, {"member": "e⁻ + InCl2(OCH2CF3) → InCl(OCH2CF3) + Cl⁻ (X = OCH2CF3, 2,2,2-trifluoroethoxo)", "ωB97M-V": 0.2, "PBE0-D3(BJ)": 0.14, "r²SCAN-D4": 0.11, "B2GP-PLYP-D3(BJ)": 0.18}, {"member": "e⁻ + InCl2(OPh) → InCl(OPh) + Cl⁻ (X = OPh, phenoxo)", "ωB97M-V": 0.11, "PBE0-D3(BJ)": 0.04, "r²SCAN-D4": -0.03, "B2GP-PLYP-D3(BJ)": 0.08}, {"member": "e⁻ + InCl2(OSiH3) → InCl(OSiH3) + Cl⁻ (X = OSiH3, siloxo)", "ωB97M-V": 0.12, "PBE0-D3(BJ)": 0.09, "r²SCAN-D4": 0.03, "B2GP-PLYP-D3(BJ)": 0.11, "CCSD(T)": 0.17}, {"member": "e⁻ + InCl2(OSiMe3) → InCl(OSiMe3) + Cl⁻ (X = OSiMe3, trimethylsiloxo)", "ωB97M-V": 0.2, "PBE0-D3(BJ)": 0.17, "r²SCAN-D4": 0.12, "B2GP-PLYP-D3(BJ)": 0.18}, {"member": "e⁻ + InCl2(SMe) → InCl(SMe) + Cl⁻ (X = SMe, methanethiolato)", "ωB97M-V": 0.22, "PBE0-D3(BJ)": 0.19, "r²SCAN-D4": 0.14, "B2GP-PLYP-D3(BJ)": 0.2, "CCSD(T)": 0.25}, {"member": "e⁻ + InCl2(StBu) → InCl(StBu) + Cl⁻ (X = StBu, tert-butanethiolato)", "ωB97M-V": 0.27, "PBE0-D3(BJ)": 0.23, "r²SCAN-D4": 0.19, "B2GP-PLYP-D3(BJ)": 0.24}, {"member": "e⁻ + InCl2(hfac) → InCl(hfac) + Cl⁻ (X = hfac, hexafluoroacetylacetonato)", "ωB97M-V": 0.3, "PBE0-D3(BJ)": 0.27, "r²SCAN-D4": 0.22, "B2GP-PLYP-D3(BJ)": 0.31}, {"member": "e⁻ + InCl2(Me-amd) → InCl(Me-amd) + Cl⁻ (X = Me-amd, N,N'-dimethylacetamidinato)", "ωB97M-V": 0.49, "PBE0-D3(BJ)": 0.47, "r²SCAN-D4": 0.4, "B2GP-PLYP-D3(BJ)": 0.51}, {"member": "e⁻ + InCl2(iPr-amd) → InCl(iPr-amd) + Cl⁻ (X = iPr-amd, N,N'-diisopropylacetamidinato)", "ωB97M-V": 0.53, "PBE0-D3(BJ)": 0.51, "r²SCAN-D4": 0.44, "B2GP-PLYP-D3(BJ)": 0.55}, {"member": "e⁻ + InCl2(dmae) → InCl(dmae) + Cl⁻ (X = dmae, 2-dimethylaminoethoxo)", "ωB97M-V": 0.5, "PBE0-D3(BJ)": 0.46, "r²SCAN-D4": 0.39, "B2GP-PLYP-D3(BJ)": 0.52}, {"member": "e⁻ + InCl2(dmp) → InCl(dmp) + Cl⁻ (X = dmp, 3-dimethylaminopropyl)", "ωB97M-V": 0.68, "PBE0-D3(BJ)": 0.64, "r²SCAN-D4": 0.57, "B2GP-PLYP-D3(BJ)": 0.69}], "agreement": {"margin": 0.05, "all methods": {"on_each_member's_sign": {"agree": 24, "disagree": 1, "too_close_to_tell": 13}, "on_each_pair's_order": {"agree": 489, "disagree": 2, "too_close_to_tell": 212}}, "PBE0-D3(BJ) against ωB97M-V": {"on_each_member's_sign": {"agree": 33, "disagree": 0, "too_close_to_tell": 5}, "on_each_pair's_order": {"agree": 523, "disagree": 0, "too_close_to_tell": 180}, "mean_difference": -0.0442, "mean_absolute_difference_as_percent_of_the_mean_size": 17.0, "mean_absolute_difference_in_changes_between_members_as_percent_of_their_mean_size": 12.7}, "r²SCAN-D4 against ωB97M-V": {"on_each_member's_sign": {"agree": 24, "disagree": 1, "too_close_to_tell": 13}, "on_each_pair's_order": {"agree": 506, "disagree": 2, "too_close_to_tell": 195}, "mean_difference": -0.103, "mean_absolute_difference_as_percent_of_the_mean_size": 39.9, "mean_absolute_difference_in_changes_between_members_as_percent_of_their_mean_size": 18.7}, "B2GP-PLYP-D3(BJ) against ωB97M-V": {"on_each_member's_sign": {"agree": 36, "disagree": 0, "too_close_to_tell": 2}, "on_each_pair's_order": {"agree": 539, "disagree": 0, "too_close_to_tell": 164}, "mean_difference": -0.0163, "mean_absolute_difference_as_percent_of_the_mean_size": 8.1, "mean_absolute_difference_in_changes_between_members_as_percent_of_their_mean_size": 10.5}, "CCSD(T) against ωB97M-V": {"on_each_member's_sign": {"agree": 21, "disagree": 0}, "on_each_pair's_order": {"agree": 142, "disagree": 0, "too_close_to_tell": 68}, "mean_difference": 0.0433, "mean_absolute_difference_as_percent_of_the_mean_size": 21.0, "mean_absolute_difference_in_changes_between_members_as_percent_of_their_mean_size": 17.5}}}, {"quantity": "the threshold at 0 K of dissociative ionisation, in eV", "methods_and_checks": ["A threshold is the least energy that an electron has to bring for the parts at rest, with no barrier or resonance calculated, and a negative one means that the step gives out energy. Single points in PySCF, in a triple-zeta basis with diffuse functions (quadruple zeta for CCSD(T)), on ωB97X-D3(BJ) structures, with a shared spin–orbit shift and, unless the value is vertical, zero-point energy. A member may never have been made. Each ion has the lowest form that any start reached. Other isomers weren't searched for, and may lie lower. The check that follows covers only the members that are marked as within it. On 16 measured thresholds of dissociative ionisation (of halomethanes, three hydrides and three carbonyls), ωB97M-V is off by a mean of 0.25 eV (2.1%), which passes the limit of 3% that was set beforehand, as do its trends."], "members": [{"member": "e⁻ + InCpCl2 → InCpCl⁺ (rearranged) + Cl + 2 e⁻ (X = Cp)", "note": "InCpCl⁺ has 2 stretched or broken In–C bonds (3.09 Å) and 1 new C–Cl contact at a bonding distance (1.80 Å). So this value isn't comparable with an intact ion's.", "ωB97M-V": 10.44, "PBE0-D3(BJ)": 10.42, "r²SCAN-D4": 10.71, "B2GP-PLYP-D3(BJ)": 10.31, "CCSD(T)": 10.4}, {"member": "e⁻ + InHCl2 → InHCl⁺ + Cl + 2 e⁻ (X = H)", "ωB97M-V": 11.31, "PBE0-D3(BJ)": 11.26, "r²SCAN-D4": 11.36, "B2GP-PLYP-D3(BJ)": 11.25, "CCSD(T)": 11.31}, {"member": "e⁻ + InMeCl2 → InMeCl⁺ + Cl + 2 e⁻ (X = Me)", "ωB97M-V": 10.89, "PBE0-D3(BJ)": 10.82, "r²SCAN-D4": 10.91, "B2GP-PLYP-D3(BJ)": 10.8, "CCSD(T)": 10.89}, {"member": "e⁻ + InEtCl2 → InEtCl⁺ + Cl + 2 e⁻ (X = Et)", "ωB97M-V": 10.75, "PBE0-D3(BJ)": 10.66, "r²SCAN-D4": 10.74, "B2GP-PLYP-D3(BJ)": 10.65, "CCSD(T)": 10.75}, {"member": "e⁻ + In(CH2tBu)Cl2 → In(CH2tBu)Cl⁺ + Cl + 2 e⁻ (X = CH2tBu, neopentyl)", "ωB97M-V": 10.52, "PBE0-D3(BJ)": 10.41, "r²SCAN-D4": 10.48, "B2GP-PLYP-D3(BJ)": 10.41}, {"member": "e⁻ + In(CH2SiMe3)Cl2 → In(CH2SiMe3)Cl⁺ + Cl + 2 e⁻ (X = CH2SiMe3, trimethylsilylmethyl)", "ωB97M-V": 10.56, "PBE0-D3(BJ)": 10.46, "r²SCAN-D4": 10.53, "B2GP-PLYP-D3(BJ)": 10.47}, {"member": "e⁻ + In(CH2Ph)Cl2 → In(CH2Ph)Cl⁺ + Cl + 2 e⁻ (X = CH2Ph, benzyl)", "ωB97M-V": 10.62, "PBE0-D3(BJ)": 10.48, "r²SCAN-D4": 10.55, "B2GP-PLYP-D3(BJ)": 10.48}, {"member": "e⁻ + InPhCl2 → InPhCl⁺ + Cl + 2 e⁻ (X = Ph)", "ωB97M-V": 10.77, "PBE0-D3(BJ)": 10.66, "r²SCAN-D4": 10.73, "B2GP-PLYP-D3(BJ)": 10.66, "CCSD(T)": 10.77}, {"member": "e⁻ + In(SiMe3)Cl2 → In(SiMe3)Cl⁺ (rearranged) + Cl + 2 e⁻ (X = SiMe3, trimethylsilyl)", "note": "In(SiMe3)Cl⁺ has 1 stretched or broken In–Si bond (3.79 Å) and 1 new Si–Cl contact at a bonding distance (2.17 Å). So this value isn't comparable with an intact ion's.", "ωB97M-V": 8.91, "PBE0-D3(BJ)": 8.93, "r²SCAN-D4": 9.08, "B2GP-PLYP-D3(BJ)": 8.77, "CCSD(T)": 8.86}, {"member": "e⁻ + In(SiCl3)Cl2 → In(SiCl3)Cl⁺ + Cl + 2 e⁻ (X = SiCl3, trichlorosilyl)", "ωB97M-V": 10.89, "PBE0-D3(BJ)": 10.82, "r²SCAN-D4": 10.89, "B2GP-PLYP-D3(BJ)": 10.78, "CCSD(T)": 10.89}, {"member": "e⁻ + InFCl2 → InFCl⁺ + Cl + 2 e⁻ (X = F)", "ωB97M-V": 12.15, "PBE0-D3(BJ)": 12.1, "r²SCAN-D4": 12.19, "B2GP-PLYP-D3(BJ)": 12.11, "CCSD(T)": 12.17}, {"member": "e⁻ + InCl3 → InCl2⁺ + Cl + 2 e⁻ (X = Cl)", "ωB97M-V": 11.78, "PBE0-D3(BJ)": 11.73, "r²SCAN-D4": 11.84, "B2GP-PLYP-D3(BJ)": 11.72, "CCSD(T)": 11.8}, {"member": "e⁻ + InCl2Br → InClBr⁺ + Cl + 2 e⁻ (X = Br)", "ωB97M-V": 11.61, "PBE0-D3(BJ)": 11.56, "r²SCAN-D4": 11.66, "B2GP-PLYP-D3(BJ)": 11.54, "CCSD(T)": 11.62}, {"member": "e⁻ + InCl2I → InClI⁺ + Cl + 2 e⁻ (X = I)", "ωB97M-V": 11.37, "PBE0-D3(BJ)": 11.3, "r²SCAN-D4": 11.4, "B2GP-PLYP-D3(BJ)": 11.25, "CCSD(T)": 11.35}, {"member": "e⁻ + InCl2(NH2) → InCl(NH2)⁺ + Cl + 2 e⁻ (X = NH2, amido)", "ωB97M-V": 11.29, "PBE0-D3(BJ)": 11.21, "r²SCAN-D4": 11.31, "B2GP-PLYP-D3(BJ)": 11.22, "CCSD(T)": 11.3}, {"member": "e⁻ + InCl2(NHtBu) → InCl(NHtBu)⁺ + Cl + 2 e⁻ (X = NHtBu, tert-butylamido)", "ωB97M-V": 10.83, "PBE0-D3(BJ)": 10.72, "r²SCAN-D4": 10.77, "B2GP-PLYP-D3(BJ)": 10.74}, {"member": "e⁻ + InCl2(NMe2) → InCl(NMe2)⁺ (as loosely held pieces) + Cl + 2 e⁻ (X = NMe2, dimethylamido)", "note": "InCl(NMe2)⁺ has 1 stretched or broken In–N bond (5.54 Å), 1 stretched or broken C–H bond (1.95 Å) and 1 new N–H contact at a bonding distance (1.04 Å). Without the long bonds, its pieces are InCl (Hirshfeld charge +0.18) and C2H6N (Hirshfeld charge +0.81). So this value isn't comparable with an intact ion's.", "ωB97M-V": 9.06, "PBE0-D3(BJ)": 9.04, "r²SCAN-D4": 9.18, "B2GP-PLYP-D3(BJ)": 8.91, "CCSD(T)": 9.0}, {"member": "e⁻ + InCl2(NEtMe) → InCl(NEtMe)⁺ (rearranged) + Cl + 2 e⁻ (X = NEtMe, ethylmethylamido)", "note": "InCl(NEtMe)⁺ has 1 new Cl–N contact at a bonding distance (1.75 Å). So this value isn't comparable with an intact ion's. In ωB97M-V the form found of InCl(NEtMe)⁺ lies 1.32 eV above InCl and NEtMe⁺ (rearranged), so it's at best metastable, and a loose complex of those would be lower.", "ωB97M-V": 10.75, "PBE0-D3(BJ)": 10.66, "r²SCAN-D4": 10.86, "B2GP-PLYP-D3(BJ)": 10.58, "CCSD(T)": 10.7}, {"member": "e⁻ + InCl2(NEt2) → InCl(NEt2)⁺ + Cl + 2 e⁻ (X = NEt2, diethylamido)", "note": "In ωB97M-V the form found of InCl(NEt2)⁺ lies 1.28 eV above InCl and NEt2⁺ (rearranged), so it's at best metastable, and a loose complex of those would be lower.", "ωB97M-V": 10.62, "PBE0-D3(BJ)": 10.51, "r²SCAN-D4": 10.55, "B2GP-PLYP-D3(BJ)": 10.54}, {"member": "e⁻ + InCl2(NiPr2) → InCl(NiPr2)⁺ + Cl + 2 e⁻ (X = NiPr2, diisopropylamido)", "ωB97M-V": 10.49, "PBE0-D3(BJ)": 10.37, "r²SCAN-D4": 10.39, "B2GP-PLYP-D3(BJ)": 10.39}, {"member": "e⁻ + InCl2(NC4H8) → InCl(NC4H8)⁺ (as loosely held pieces) + Cl + 2 e⁻ (X = NC4H8, pyrrolidino)", "note": "InCl(NC4H8)⁺ has 1 stretched or broken In–N bond (5.54 Å), 1 stretched or broken C–H bond (2.01 Å) and 1 new N–H contact at a bonding distance (1.03 Å). Without the long bonds, its pieces are InCl (Hirshfeld charge +0.16) and C4H8N (Hirshfeld charge +0.84). So this value isn't comparable with an intact ion's.", "ωB97M-V": 8.56, "PBE0-D3(BJ)": 8.52, "r²SCAN-D4": 8.66, "B2GP-PLYP-D3(BJ)": 8.45, "CCSD(T)": 8.57}, {"member": "e⁻ + InCl2(NSi2H6) → InCl(NSi2H6)⁺ + Cl + 2 e⁻ (X = NSi2H6, disilylamido)", "ωB97M-V": 11.2, "PBE0-D3(BJ)": 11.12, "r²SCAN-D4": 11.21, "B2GP-PLYP-D3(BJ)": 11.11, "CCSD(T)": 11.19}, {"member": "e⁻ + InCl2(hmds) → InCl(hmds)⁺ + Cl + 2 e⁻ (X = hmds, bis(trimethylsilyl)amido)", "ωB97M-V": 10.53, "PBE0-D3(BJ)": 10.41, "r²SCAN-D4": 10.47, "B2GP-PLYP-D3(BJ)": 10.45}, {"member": "e⁻ + InCl2(OH) → InCl(OH)⁺ + Cl + 2 e⁻ (X = OH, hydroxo)", "ωB97M-V": 11.64, "PBE0-D3(BJ)": 11.58, "r²SCAN-D4": 11.67, "B2GP-PLYP-D3(BJ)": 11.58, "CCSD(T)": 11.65}, {"member": "e⁻ + InCl2(OMe) → InCl(OMe)⁺ + Cl + 2 e⁻ (X = OMe, methoxo)", "ωB97M-V": 11.5, "PBE0-D3(BJ)": 11.42, "r²SCAN-D4": 11.49, "B2GP-PLYP-D3(BJ)": 11.39, "CCSD(T)": 11.49}, {"member": "e⁻ + InCl2(OEt) → InCl(OEt)⁺ + Cl + 2 e⁻ (X = OEt, ethoxo)", "note": "In ωB97M-V the form found of InCl(OEt)⁺ lies 0.27 eV above InCl and OEt⁺ (rearranged), so it's at best metastable, and a loose complex of those would be lower.", "ωB97M-V": 11.28, "PBE0-D3(BJ)": 11.19, "r²SCAN-D4": 11.24, "B2GP-PLYP-D3(BJ)": 11.2, "CCSD(T)": 11.28}, {"member": "e⁻ + InCl2(OtBu) → InCl(OtBu)⁺ + Cl + 2 e⁻ (X = OtBu, tert-butoxo)", "note": "In ωB97M-V the form found of InCl(OtBu)⁺ lies 0.41 eV above InCl and OtBu⁺ (rearranged), so it's at best metastable, and a loose complex of those would be lower.", "ωB97M-V": 11.16, "PBE0-D3(BJ)": 11.04, "r²SCAN-D4": 11.08, "B2GP-PLYP-D3(BJ)": 11.05}, {"member": "e⁻ + InCl2(OCH2CF3) → InCl(OCH2CF3)⁺ + Cl + 2 e⁻ (X = OCH2CF3, 2,2,2-trifluoroethoxo)", "ωB97M-V": 11.45, "PBE0-D3(BJ)": 11.39, "r²SCAN-D4": 11.43, "B2GP-PLYP-D3(BJ)": 11.39}, {"member": "e⁻ + InCl2(OPh) → InCl(OPh)⁺ (rearranged) + Cl + 2 e⁻ (X = OPh, phenoxo)", "note": "InCl(OPh)⁺ has 1 new In–C contact at a bonding distance (2.15 Å). So this value isn't comparable with an intact ion's.", "ωB97M-V": 11.12, "PBE0-D3(BJ)": 11.03, "r²SCAN-D4": 11.11, "B2GP-PLYP-D3(BJ)": 11.11}, {"member": "e⁻ + InCl2(OSiH3) → InCl(OSiH3)⁺ + Cl + 2 e⁻ (X = OSiH3, siloxo)", "ωB97M-V": 11.6, "PBE0-D3(BJ)": 11.53, "r²SCAN-D4": 11.63, "B2GP-PLYP-D3(BJ)": 11.51, "CCSD(T)": 11.61}, {"member": "e⁻ + InCl2(OSiMe3) → InCl(OSiMe3)⁺ + Cl + 2 e⁻ (X = OSiMe3, trimethylsiloxo)", "ωB97M-V": 11.22, "PBE0-D3(BJ)": 11.13, "r²SCAN-D4": 11.18, "B2GP-PLYP-D3(BJ)": 11.18}, {"member": "e⁻ + InCl2(SMe) → InCl(SMe)⁺ + Cl + 2 e⁻ (X = SMe, methanethiolato)", "ωB97M-V": 11.18, "PBE0-D3(BJ)": 11.09, "r²SCAN-D4": 11.19, "B2GP-PLYP-D3(BJ)": 11.08, "CCSD(T)": 11.18}, {"member": "e⁻ + InCl2(StBu) → InCl(StBu)⁺ + Cl + 2 e⁻ (X = StBu, tert-butanethiolato)", "ωB97M-V": 10.88, "PBE0-D3(BJ)": 10.79, "r²SCAN-D4": 10.86, "B2GP-PLYP-D3(BJ)": 10.78}, {"member": "e⁻ + InCl2(hfac) → InCl(hfac)⁺ + Cl + 2 e⁻ (X = hfac, hexafluoroacetylacetonato)", "ωB97M-V": 11.57, "PBE0-D3(BJ)": 11.5, "r²SCAN-D4": 11.59, "B2GP-PLYP-D3(BJ)": 11.53}, {"member": "e⁻ + InCl2(Me-amd) → InCl(Me-amd)⁺ + Cl + 2 e⁻ (X = Me-amd, N,N'-dimethylacetamidinato)", "ωB97M-V": 10.44, "PBE0-D3(BJ)": 10.36, "r²SCAN-D4": 10.46, "B2GP-PLYP-D3(BJ)": 10.37}, {"member": "e⁻ + InCl2(iPr-amd) → InCl(iPr-amd)⁺ + Cl + 2 e⁻ (X = iPr-amd, N,N'-diisopropylacetamidinato)", "ωB97M-V": 10.32, "PBE0-D3(BJ)": 10.22, "r²SCAN-D4": 10.31, "B2GP-PLYP-D3(BJ)": 10.24}, {"member": "e⁻ + InCl2(dmae) → InCl(dmae)⁺ + Cl + 2 e⁻ (X = dmae, 2-dimethylaminoethoxo)", "ωB97M-V": 10.6, "PBE0-D3(BJ)": 10.49, "r²SCAN-D4": 10.56, "B2GP-PLYP-D3(BJ)": 10.5}, {"member": "e⁻ + InCl2(dmp) → InCl(dmp)⁺ + Cl + 2 e⁻ (X = dmp, 3-dimethylaminopropyl)", "ωB97M-V": 10.1, "PBE0-D3(BJ)": 9.99, "r²SCAN-D4": 10.07, "B2GP-PLYP-D3(BJ)": 10.0}], "agreement": {"margin": 0.05, "all methods": {"on_each_member's_sign": {"agree": 38, "disagree": 0}, "on_each_pair's_order": {"agree": 636, "disagree": 11, "too_close_to_tell": 56}}, "PBE0-D3(BJ) against ωB97M-V": {"on_each_member's_sign": {"agree": 38, "disagree": 0}, "on_each_pair's_order": {"agree": 661, "disagree": 0, "too_close_to_tell": 42}, "mean_difference": -0.08, "mean_absolute_difference_as_percent_of_the_mean_size": 0.7, "mean_absolute_difference_in_changes_between_members_as_percent_of_their_mean_size": 4.5}, "r²SCAN-D4 against ωB97M-V": {"on_each_member's_sign": {"agree": 38, "disagree": 0}, "on_each_pair's_order": {"agree": 647, "disagree": 7, "too_close_to_tell": 49}, "mean_difference": 0.01, "mean_absolute_difference_as_percent_of_the_mean_size": 0.5, "mean_absolute_difference_in_changes_between_members_as_percent_of_their_mean_size": 9.5}, "B2GP-PLYP-D3(BJ) against ωB97M-V": {"on_each_member's_sign": {"agree": 38, "disagree": 0}, "on_each_pair's_order": {"agree": 655, "disagree": 0, "too_close_to_tell": 48}, "mean_difference": -0.0911, "mean_absolute_difference_as_percent_of_the_mean_size": 0.8, "mean_absolute_difference_in_changes_between_members_as_percent_of_their_mean_size": 4.6}, "CCSD(T) against ωB97M-V": {"on_each_member's_sign": {"agree": 21, "disagree": 0}, "on_each_pair's_order": {"agree": 197, "disagree": 0, "too_close_to_tell": 13}, "mean_difference": -0.00714, "mean_absolute_difference_as_percent_of_the_mean_size": 0.1, "mean_absolute_difference_in_changes_between_members_as_percent_of_their_mean_size": 2.5}}}, {"quantity": "the threshold at 0 K of dissociative attachment, with the electron on what remains, in eV", "methods_and_checks": ["A threshold is the least energy that an electron has to bring for the parts at rest, with no barrier or resonance calculated, and a negative one means that the step gives out energy. Single points in PySCF, in a triple-zeta basis with diffuse functions (quadruple zeta for CCSD(T)), on ωB97X-D3(BJ) structures, with a shared spin–orbit shift and, unless the value is vertical, zero-point energy. A member may never have been made. Each ion has the lowest form that any start reached. Other isomers weren't searched for, and may lie lower. Thresholds of attachment aren't checked against measurements."], "members": [{"member": "e⁻ + InCpCl2 → InCpCl⁻ + Cl (X = Cp)", "ωB97M-V": 0.61, "PBE0-D3(BJ)": 0.64, "r²SCAN-D4": 0.7, "B2GP-PLYP-D3(BJ)": 0.49, "CCSD(T)": 0.54}, {"member": "e⁻ + InHCl2 → InHCl⁻ + Cl (X = H)", "ωB97M-V": 1.76, "PBE0-D3(BJ)": 1.75, "r²SCAN-D4": 1.78, "B2GP-PLYP-D3(BJ)": 1.69, "CCSD(T)": 1.69}, {"member": "e⁻ + InMeCl2 → InMeCl⁻ + Cl (X = Me)", "ωB97M-V": 1.86, "PBE0-D3(BJ)": 1.87, "r²SCAN-D4": 1.89, "B2GP-PLYP-D3(BJ)": 1.78, "CCSD(T)": 1.77}, {"member": "e⁻ + InEtCl2 → InEtCl⁻ + Cl (X = Et)", "ωB97M-V": 1.89, "PBE0-D3(BJ)": 1.91, "r²SCAN-D4": 1.92, "B2GP-PLYP-D3(BJ)": 1.81, "CCSD(T)": 1.8}, {"member": "e⁻ + In(CH2tBu)Cl2 → In(CH2tBu)Cl⁻ + Cl (X = CH2tBu, neopentyl)", "ωB97M-V": 1.88, "PBE0-D3(BJ)": 1.9, "r²SCAN-D4": 1.9, "B2GP-PLYP-D3(BJ)": 1.81}, {"member": "e⁻ + In(CH2SiMe3)Cl2 → In(CH2SiMe3)Cl⁻ + Cl (X = CH2SiMe3, trimethylsilylmethyl)", "ωB97M-V": 1.66, "PBE0-D3(BJ)": 1.68, "r²SCAN-D4": 1.69, "B2GP-PLYP-D3(BJ)": 1.59}, {"member": "e⁻ + In(CH2Ph)Cl2 → In(CH2Ph)Cl⁻ + Cl (X = CH2Ph, benzyl)", "ωB97M-V": 1.41, "PBE0-D3(BJ)": 1.38, "r²SCAN-D4": 1.36, "B2GP-PLYP-D3(BJ)": 1.29}, {"member": "e⁻ + InPhCl2 → InPhCl⁻ + Cl (X = Ph)", "ωB97M-V": 1.56, "PBE0-D3(BJ)": 1.58, "r²SCAN-D4": 1.59, "B2GP-PLYP-D3(BJ)": 1.47, "CCSD(T)": 1.46}, {"member": "e⁻ + In(SiMe3)Cl2 → In(SiMe3)Cl⁻ + Cl (X = SiMe3, trimethylsilyl)", "ωB97M-V": 2.07, "PBE0-D3(BJ)": 2.08, "r²SCAN-D4": 2.13, "B2GP-PLYP-D3(BJ)": 2.01, "CCSD(T)": 1.95}, {"member": "e⁻ + In(SiCl3)Cl2 → In(SiCl3)Cl⁻ + Cl (X = SiCl3, trichlorosilyl)", "ωB97M-V": 0.58, "PBE0-D3(BJ)": 0.58, "r²SCAN-D4": 0.64, "B2GP-PLYP-D3(BJ)": 0.51, "CCSD(T)": 0.52}, {"member": "e⁻ + InFCl2 → InFCl⁻ + Cl (X = F)", "ωB97M-V": 0.41, "PBE0-D3(BJ)": 0.41, "r²SCAN-D4": 0.44, "B2GP-PLYP-D3(BJ)": 0.28, "CCSD(T)": 0.35}, {"member": "e⁻ + InCl3 → InCl2⁻ + Cl (X = Cl)", "ωB97M-V": 0.38, "PBE0-D3(BJ)": 0.38, "r²SCAN-D4": 0.4, "B2GP-PLYP-D3(BJ)": 0.25, "CCSD(T)": 0.32}, {"member": "e⁻ + InCl2Br → InClBr⁻ + Cl (X = Br)", "ωB97M-V": 0.37, "PBE0-D3(BJ)": 0.36, "r²SCAN-D4": 0.39, "B2GP-PLYP-D3(BJ)": 0.24, "CCSD(T)": 0.3}, {"member": "e⁻ + InCl2I → InClI⁻ + Cl (X = I)", "ωB97M-V": 0.36, "PBE0-D3(BJ)": 0.36, "r²SCAN-D4": 0.39, "B2GP-PLYP-D3(BJ)": 0.25, "CCSD(T)": 0.3}, {"member": "e⁻ + InCl2(NH2) → InCl(NH2)⁻ + Cl (X = NH2, amido)", "ωB97M-V": 1.31, "PBE0-D3(BJ)": 1.32, "r²SCAN-D4": 1.31, "B2GP-PLYP-D3(BJ)": 1.2, "CCSD(T)": 1.23}, {"member": "e⁻ + InCl2(NHtBu) → InCl(NHtBu)⁻ + Cl (X = NHtBu, tert-butylamido)", "ωB97M-V": 1.28, "PBE0-D3(BJ)": 1.3, "r²SCAN-D4": 1.27, "B2GP-PLYP-D3(BJ)": 1.19}, {"member": "e⁻ + InCl2(NMe2) → InCl(NMe2)⁻ + Cl (X = NMe2, dimethylamido)", "ωB97M-V": 1.21, "PBE0-D3(BJ)": 1.2, "r²SCAN-D4": 1.18, "B2GP-PLYP-D3(BJ)": 1.12, "CCSD(T)": 1.14}, {"member": "e⁻ + InCl2(NEtMe) → InCl(NEtMe)⁻ + Cl (X = NEtMe, ethylmethylamido)", "ωB97M-V": 1.24, "PBE0-D3(BJ)": 1.22, "r²SCAN-D4": 1.21, "B2GP-PLYP-D3(BJ)": 1.14, "CCSD(T)": 1.15}, {"member": "e⁻ + InCl2(NEt2) → InCl(NEt2)⁻ + Cl (X = NEt2, diethylamido)", "ωB97M-V": 1.25, "PBE0-D3(BJ)": 1.24, "r²SCAN-D4": 1.23, "B2GP-PLYP-D3(BJ)": 1.15}, {"member": "e⁻ + InCl2(NiPr2) → InCl(NiPr2)⁻ + Cl (X = NiPr2, diisopropylamido)", "ωB97M-V": 1.31, "PBE0-D3(BJ)": 1.3, "r²SCAN-D4": 1.28, "B2GP-PLYP-D3(BJ)": 1.22}, {"member": "e⁻ + InCl2(NC4H8) → InCl(NC4H8)⁻ + Cl (X = NC4H8, pyrrolidino)", "ωB97M-V": 1.19, "PBE0-D3(BJ)": 1.19, "r²SCAN-D4": 1.16, "B2GP-PLYP-D3(BJ)": 1.09, "CCSD(T)": 1.11}, {"member": "e⁻ + InCl2(NSi2H6) → InCl(NSi2H6)⁻ + Cl (X = NSi2H6, disilylamido)", "ωB97M-V": 0.55, "PBE0-D3(BJ)": 0.56, "r²SCAN-D4": 0.53, "B2GP-PLYP-D3(BJ)": 0.49, "CCSD(T)": 0.49}, {"member": "e⁻ + InCl2(hmds) → InCl(hmds)⁻ + Cl (X = hmds, bis(trimethylsilyl)amido)", "ωB97M-V": 0.94, "PBE0-D3(BJ)": 0.97, "r²SCAN-D4": 0.97, "B2GP-PLYP-D3(BJ)": 0.85}, {"member": "e⁻ + InCl2(OH) → InCl(OH)⁻ + Cl (X = OH, hydroxo)", "ωB97M-V": 0.79, "PBE0-D3(BJ)": 0.81, "r²SCAN-D4": 0.82, "B2GP-PLYP-D3(BJ)": 0.68, "CCSD(T)": 0.73}, {"member": "e⁻ + InCl2(OMe) → InCl(OMe)⁻ + Cl (X = OMe, methoxo)", "ωB97M-V": 0.75, "PBE0-D3(BJ)": 0.75, "r²SCAN-D4": 0.77, "B2GP-PLYP-D3(BJ)": 0.65, "CCSD(T)": 0.7}, {"member": "e⁻ + InCl2(OEt) → InCl(OEt)⁻ + Cl (X = OEt, ethoxo)", "ωB97M-V": 0.75, "PBE0-D3(BJ)": 0.76, "r²SCAN-D4": 0.78, "B2GP-PLYP-D3(BJ)": 0.65, "CCSD(T)": 0.69}, {"member": "e⁻ + InCl2(OtBu) → InCl(OtBu)⁻ + Cl (X = OtBu, tert-butoxo)", "ωB97M-V": 0.78, "PBE0-D3(BJ)": 0.79, "r²SCAN-D4": 0.82, "B2GP-PLYP-D3(BJ)": 0.69}, {"member": "e⁻ + InCl2(OCH2CF3) → InCl(OCH2CF3)⁻ + Cl (X = OCH2CF3, 2,2,2-trifluoroethoxo)", "ωB97M-V": 0.41, "PBE0-D3(BJ)": 0.38, "r²SCAN-D4": 0.44, "B2GP-PLYP-D3(BJ)": 0.28}, {"member": "e⁻ + InCl2(OPh) → InCl(OPh)⁻ + Cl (X = OPh, phenoxo)", "ωB97M-V": 0.29, "PBE0-D3(BJ)": 0.26, "r²SCAN-D4": 0.29, "B2GP-PLYP-D3(BJ)": 0.16}, {"member": "e⁻ + InCl2(OSiH3) → InCl(OSiH3)⁻ + Cl (X = OSiH3, siloxo)", "ωB97M-V": 0.39, "PBE0-D3(BJ)": 0.4, "r²SCAN-D4": 0.4, "B2GP-PLYP-D3(BJ)": 0.3, "CCSD(T)": 0.34}, {"member": "e⁻ + InCl2(OSiMe3) → InCl(OSiMe3)⁻ + Cl (X = OSiMe3, trimethylsiloxo)", "ωB97M-V": 0.54, "PBE0-D3(BJ)": 0.57, "r²SCAN-D4": 0.57, "B2GP-PLYP-D3(BJ)": 0.44}, {"member": "e⁻ + InCl2(SMe) → InCl(SMe)⁻ + Cl (X = SMe, methanethiolato)", "ωB97M-V": 0.98, "PBE0-D3(BJ)": 0.98, "r²SCAN-D4": 1.0, "B2GP-PLYP-D3(BJ)": 0.87, "CCSD(T)": 0.89}, {"member": "e⁻ + InCl2(StBu) → InCl(StBu)⁻ + Cl (X = StBu, tert-butanethiolato)", "ωB97M-V": 1.02, "PBE0-D3(BJ)": 1.02, "r²SCAN-D4": 1.03, "B2GP-PLYP-D3(BJ)": 0.9}, {"member": "e⁻ + InCl2(hfac) → InCl(hfac)⁻ + Cl (X = hfac, hexafluoroacetylacetonato)", "ωB97M-V": 0.35, "PBE0-D3(BJ)": 0.36, "r²SCAN-D4": 0.39, "B2GP-PLYP-D3(BJ)": 0.23}, {"member": "e⁻ + InCl2(Me-amd) → InCl(Me-amd)⁻ + Cl (X = Me-amd, N,N'-dimethylacetamidinato)", "ωB97M-V": 1.83, "PBE0-D3(BJ)": 1.87, "r²SCAN-D4": 1.83, "B2GP-PLYP-D3(BJ)": 1.77}, {"member": "e⁻ + InCl2(iPr-amd) → InCl(iPr-amd)⁻ + Cl (X = iPr-amd, N,N'-diisopropylacetamidinato)", "ωB97M-V": 1.88, "PBE0-D3(BJ)": 1.92, "r²SCAN-D4": 1.87, "B2GP-PLYP-D3(BJ)": 1.83}, {"member": "e⁻ + InCl2(dmae) → InCl(dmae)⁻ + Cl (X = dmae, 2-dimethylaminoethoxo)", "ωB97M-V": 1.68, "PBE0-D3(BJ)": 1.67, "r²SCAN-D4": 1.68, "B2GP-PLYP-D3(BJ)": 1.63}, {"member": "e⁻ + InCl2(dmp) → InCl(dmp)⁻ + Cl (X = dmp, 3-dimethylaminopropyl)", "ωB97M-V": 2.59, "PBE0-D3(BJ)": 2.59, "r²SCAN-D4": 2.58, "B2GP-PLYP-D3(BJ)": 2.56}], "agreement": {"margin": 0.05, "all methods": {"on_each_member's_sign": {"agree": 38, "disagree": 0}, "on_each_pair's_order": {"agree": 641, "disagree": 0, "too_close_to_tell": 62}}, "PBE0-D3(BJ) against ωB97M-V": {"on_each_member's_sign": {"agree": 38, "disagree": 0}, "on_each_pair's_order": {"agree": 647, "disagree": 0, "too_close_to_tell": 56}, "mean_difference": 0.00526, "mean_absolute_difference_as_percent_of_the_mean_size": 1.3, "mean_absolute_difference_in_changes_between_members_as_percent_of_their_mean_size": 2.9}, "r²SCAN-D4 against ωB97M-V": {"on_each_member's_sign": {"agree": 38, "disagree": 0}, "on_each_pair's_order": {"agree": 647, "disagree": 0, "too_close_to_tell": 56}, "mean_difference": 0.0137, "mean_absolute_difference_as_percent_of_the_mean_size": 2.4, "mean_absolute_difference_in_changes_between_members_as_percent_of_their_mean_size": 4.6}, "B2GP-PLYP-D3(BJ) against ωB97M-V": {"on_each_member's_sign": {"agree": 38, "disagree": 0}, "on_each_pair's_order": {"agree": 645, "disagree": 0, "too_close_to_tell": 58}, "mean_difference": -0.0934, "mean_absolute_difference_as_percent_of_the_mean_size": 8.4, "mean_absolute_difference_in_changes_between_members_as_percent_of_their_mean_size": 4.2}, "CCSD(T) against ωB97M-V": {"on_each_member's_sign": {"agree": 21, "disagree": 0}, "on_each_pair's_order": {"agree": 190, "disagree": 0, "too_close_to_tell": 20}, "mean_difference": -0.0733, "mean_absolute_difference_as_percent_of_the_mean_size": 7.3, "mean_absolute_difference_in_changes_between_members_as_percent_of_their_mean_size": 3.1}}}]}